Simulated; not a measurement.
{"material": "ZrHg3", "space_group": "Pm-3m (221)", "method": "Plane-wave PAW DFT in our DFT code, on a perfect, fully ordered crystal, which may really be disordered, or stable only at another pressure or temperature. The main method, r²SCAN, relaxed it at 0 K within its space group, and searched its primitive cell for a lower electronic or magnetic state. Its Fermi surface is in r²SCAN, PBEsol, LAK (the meta-GGA of Lebeda, Aschebrock and Kümmel), HSE06 and r²SCAN with spin–orbit coupling, all from that structure and any moments, with no further search. Spin–orbit coupling is left out unless it's named. The interpolated bands were cut into sheets at a row of energies, for a thermal mean at 295 K, and Chambers's formula was summed over the electrons' semiclassical orbits on them, without magnetic breakdown. Except in any section on phonons, the scattering isn't calculated. Every state is assumed to have either the same mean free path λ or the same relaxation time, whose size then cancels from the weak-field Hall coefficient. In r²SCAN, PBEsol and HSE06 the sheets are the program's coarser ones, since the run with the usual ones failed. The Hall tensors for assumed scattering in r²SCAN, PBEsol and HSE06, at 295 K, and any bands' parts of them, come instead from further runs, in which our own code summed the weak-field limit of Chambers's formula over the sheets' triangles, with no orbits. Those sheets were cut at the usual accuracy, though in r²SCAN, PBEsol and HSE06 without the program's optional refinement.", "definitions": "The Hall tensor R is that of E = (R B) × J, and is negative for electrons. Its mean is a third of its trace. The Hall density is 1/|eR|, from that mean, and counts the carriers only for a single round pocket. ρλ is the resistivity times an equal path, and its mean is that of the mean conductivity. The Hall mobility is the size of the mean R over the mean resistivity, so in an anisotropic metal it mixes directions. It's left out where the anisotropy is extreme, or puts it above the mobility for every choice of axes. The ballistic conductance is per area of the named plane. x lies along a, y in the plane of a and b, and z at right angles to both.", "tests": "Our tests, as shares of a Hall tensor's largest component (or of 0.5e-10 m³/C, if that is more), for assumed scattering: in the main method, finer meshes and sheets moved about 4,000 metals' tensors at 0 K by a median 0.3%, about one in 100 by over 10%, and the worst by 56%. Our own sum over the triangles stands in for the orbits where the usual sheets failed, where ρλ differs over tenfold between directions, or where the tensors at 0 and 295 K lie very far apart. In PBEsol, VASP with BoltzTraP2 repeated 131 cells of up to 8 atoms within a median 2.5% for equal paths and 5% for equal times, though a tenth were over about 20% off, and the worst 73%. The finer settings moved the mean transverse magnetoresistance at 100 T nm by a median 0.3% of itself and up to 20%, where it's over 0.001%. HSE06's k-mesh is twice as coarse as the others', and neither it nor the phonons' meshes were tested.", "lab_check": "Our Hall coefficients missed their lab check, which was fixed beforehand for equal paths. In 15 nonmagnetic compounds at room temperature, two of them silicides and none an aluminide, the main method's differed from the measured ones by a median 59%, with one sign wrong, and 5 of 14 elements' signs were wrong too. For equal times the compounds' differed by 57%, with no sign wrong. With the phonons' own scattering they differed by 39%, with no sign wrong, in the 14 that gave a value. Most of the measurements are of films or were read off figures, and three doubtful ones were left out. Other studies of three of our worst misses, which we looked for only afterwards, differ from those used by up to tenfold and lie nearer to ours, so these figures may overstate our errors up to twofold.", "series": ["Crystals in Pm-3m with 1 Zr and 3 X in the primitive cell: Hall coefficients"], "doubts": ["Some of these results are doubtful; see the notes after them."], "with_the_phonons'_scattering": {"method": "The linearised Boltzmann equation was solved at 295 K, at each functional's own 0 K lattice and without spin–orbit coupling, with harmonic phonons and their couplings from density-functional perturbation theory. It leaves out thermal expansion, anharmonicity, defects and all other scattering. The mean free path is ρλ over the resistivity, averaged over three axes.", "no_result": {"r²SCAN": "Its harmonic phonons have imaginary modes, of up to 4.8i meV, beside which the scattering has no converged value.", "PBEsol": "Its harmonic phonons have imaginary modes, of up to 3.7i meV, beside which the scattering has no converged value.", "RPBE": "Its harmonic phonons have imaginary modes, of up to 3.4i meV, beside which the scattering has no converged value."}}, "Hall_coefficient_at_295_K_for_assumed_scattering_1e-10_m3_C": {"r²SCAN": {"equal_mean_free_paths": 1.97, "equal_relaxation_times": -2.63}, "PBEsol": {"equal_mean_free_paths": 2.03, "equal_relaxation_times": -2.44}, "LAK": {"equal_mean_free_paths": 1.81, "equal_relaxation_times": -2.53}, "HSE06": {"equal_mean_free_paths": 1.84, "equal_relaxation_times": -2.29}, "r²SCAN with spin–orbit coupling": {"equal_mean_free_paths": 0.475, "equal_relaxation_times": -5.69}}, "its_mean_for_equal_paths": {"sign": "All 5 methods with a value have it positive, though they share that assumption.", "range_across_methods_1e-10_m3_C": 1.55, "as_percent_of_their_mean_size": 96.0, "equal_times_give_the_opposite_sign_in": ["r²SCAN", "PBEsol", "LAK", "HSE06", "r²SCAN with spin–orbit coupling"]}, "by_band_in_r²SCAN_for_equal_paths": {"about": "The bands near the Fermi level, upwards in energy, but for those with next to no part. Two that a screw axis sticks together on a face of the zone count as one.", "bands": [{"percent_of_the_conductivity": 10.1, "part_of_the_mean_Hall_coefficient_1e-10_m3_C": 0.992}, {"percent_of_the_conductivity": 54.4, "part_of_the_mean_Hall_coefficient_1e-10_m3_C": 2.37}, {"percent_of_the_conductivity": 29.4, "part_of_the_mean_Hall_coefficient_1e-10_m3_C": -0.97}, {"percent_of_the_conductivity": 6.0, "part_of_the_mean_Hall_coefficient_1e-10_m3_C": -0.425}]}, "magnetoresistance": {"about": "The rise of the resistivity in a field, in % and to no finer than 0.001, for equal paths. It depends only on the field times the path. A mean is over fields and currents along x, y and z. These values have no lab check.", "transverse_mean": {"r²SCAN": {"100 T nm": 2.3, "1000 T nm": 41.0}, "PBEsol": {"100 T nm": 2.3, "1000 T nm": 43.0}, "LAK": {"100 T nm": 2.2, "1000 T nm": 41.0}, "HSE06": {"100 T nm": 2.2, "1000 T nm": 39.0}, "r²SCAN with spin–orbit coupling": {"100 T nm": 0.78, "1000 T nm": 27.0}}, "longitudinal_mean": {"r²SCAN": {"100 T nm": 0.46, "1000 T nm": 8.0}, "PBEsol": {"100 T nm": 0.5, "1000 T nm": 8.7}, "LAK": {"100 T nm": 0.53, "1000 T nm": 9.8}, "HSE06": {"100 T nm": 0.39, "1000 T nm": 6.9}, "r²SCAN with spin–orbit coupling": {"100 T nm": 0.35, "1000 T nm": 11.0}}}, "Fermi_surface": {"r²SCAN": {"rho_lambda_1e-16_ohm_m2": 11.6, "mean_speed_1e5_m_s": 5.23, "ballistic_conductance_1e15_S_m2": {"(001)": 0.616, "(110)": 0.654, "(111)": 0.663}}, "PBEsol": {"rho_lambda_1e-16_ohm_m2": 11.4, "mean_speed_1e5_m_s": 5.01, "ballistic_conductance_1e15_S_m2": {"(001)": 0.622, "(110)": 0.664, "(111)": 0.675}}, "LAK": {"rho_lambda_1e-16_ohm_m2": 11.3, "mean_speed_1e5_m_s": 5.36, "ballistic_conductance_1e15_S_m2": {"(001)": 0.627, "(110)": 0.671, "(111)": 0.683}}, "HSE06": {"rho_lambda_1e-16_ohm_m2": 11.9, "mean_speed_1e5_m_s": 5.93, "ballistic_conductance_1e15_S_m2": {"(001)": 0.602, "(110)": 0.637, "(111)": 0.642}}, "r²SCAN with spin–orbit coupling": {"rho_lambda_1e-16_ohm_m2": 13.7, "mean_speed_1e5_m_s": 4.78, "ballistic_conductance_1e15_S_m2": {"(001)": 0.528, "(110)": 0.549, "(111)": 0.557}}}, "at_0_K": {"Hall_coefficient_1e-10_m3_C": {"r²SCAN": {"equal_mean_free_paths": 2.27, "equal_relaxation_times": -2.78}}, "largest_change_of_a_component_with_finer_meshes_and_sheets_in_r²SCAN": {"equal_mean_free_paths": {"1e-10_m3_C": 0.004, "percent_of_the_largest_component": 0.2}, "equal_relaxation_times": {"1e-10_m3_C": 0.002, "percent_of_the_largest_component": 0.1}}}, "copper_calculated_likewise": {"Hall_coefficient_at_295_K_1e-10_m3_C": {"with_the_phonons'_scattering": {"r²SCAN": -0.399, "PBEsol": -0.389, "RPBE": -0.477}, "equal_mean_free_paths": {"r²SCAN": -0.357, "PBEsol": -0.358, "LAK": -0.35, "HSE06": -0.375}, "equal_relaxation_times": {"r²SCAN": -0.452, "PBEsol": -0.453, "LAK": -0.444, "HSE06": -0.472}}, "transverse_magnetoresistance_at_100_T_nm_percent": {"r²SCAN": 0.027, "PBEsol": 0.027, "LAK": 0.027, "HSE06": 0.028}}, "structure_in_r²SCAN": {"conventional_cell": {"lengths_A": [4.409, 4.409, 4.409], "angles_deg": [90.0, 90.0, 90.0]}, "primitive_vectors_A": [[4.409, 0.0, 0.0], [0.0, 4.409, 0.0], [0.0, 0.0, 4.409]], "fractional_sites": [["Zr", 0.0, 0.0, 0.0], ["Hg", 0.0, 0.5, 0.5], ["Hg", 0.5, 0.0, 0.5], ["Hg", 0.5, 0.5, 0.0]]}, "notes_on_the_results": {"doubts": ["In HSE06 the program warned of a possible lower state, with a gap or unpaired spins, though true metals can get that warning too. None was searched for.", "Its lattice has imaginary harmonic phonons at 295 K in r²SCAN, PBEsol and RPBE, of up to 4.8i meV. Whether the real crystal keeps this structure wasn't calculated.", "The mean Hall coefficient's sign depends on the scattering: r²SCAN's for equal paths is the opposite of that for equal times, and so may be wrong."]}, "run_times": ["r²SCAN relaxation of the crystal, with a search for lower electronic states, in our DFT code (4 atoms): 20 s on 32 vCPUs (AMD EPYC).", "r²SCAN Fermi sheets at 295 K, with their orbits in a magnetic field, in our DFT code, in which at least one calculation stopped for want of memory: 21 s on 16 vCPUs (AMD EPYC 9755).", "r²SCAN Fermi sheets at 295 K, with their orbits in a magnetic field, in our DFT code (4 atoms): 31 s on 16 vCPUs (AMD EPYC).", "r²SCAN Fermi sheets at 0 K, with their orbits in a magnetic field, in our DFT code, 2 runs (4 atoms): 21 to 38 s each on 16 vCPUs (Intel Xeon).", "PBEsol Fermi sheets at 295 K, with their orbits in a magnetic field, in our DFT code, in which at least one calculation stopped for want of memory: 18 s on 16 vCPUs (AMD EPYC).", "PBEsol Fermi sheets at 295 K, with their orbits in a magnetic field, in our DFT code (4 atoms): 53 s on 16 vCPUs (Intel Xeon).", "LAK Fermi sheets at 295 K, with their orbits in a magnetic field, in our DFT code (4 atoms): 227 s on 16 vCPUs (Intel Xeon).", "HSE06 Fermi sheets at 295 K, with their orbits in a magnetic field, in our DFT code, in which at least one calculation stopped for want of memory: 82 s on 16 vCPUs (AMD EPYC).", "HSE06 Fermi sheets at 295 K, with their orbits in a magnetic field, in our DFT code (4 atoms): 39 s on 16 vCPUs (Intel Xeon).", "r²SCAN with spin–orbit coupling Fermi sheets at 295 K, with their orbits in a magnetic field, in our DFT code (4 atoms): 60 s on 16 vCPUs (AMD EPYC).", "r²SCAN phonons and their Hall coefficient, in our DFT code (4 atoms): 191 s on 32 vCPUs (AMD EPYC).", "PBEsol relaxation of the crystal, with a search for lower electronic states, in our DFT code (4 atoms): 15 s on 32 vCPUs (AMD EPYC).", "PBEsol phonons and their Hall coefficient, in our DFT code (4 atoms): 222 s on 32 vCPUs (AMD EPYC).", "RPBE relaxation of the crystal, with a search for lower electronic states, in our DFT code (4 atoms): 15 s on 32 vCPUs (AMD EPYC).", "RPBE phonons and their Hall coefficient, in our DFT code (4 atoms): 355 s on 32 vCPUs (Intel Xeon).", "r²SCAN Fermi sheets at 295 K, for the sum over their triangles, in our DFT code (4 atoms): 19 s on 16 vCPUs (AMD EPYC).", "PBEsol Fermi sheets at 295 K, for the sum over their triangles, in our DFT code (4 atoms): 26 s on 16 vCPUs (AMD EPYC).", "HSE06 Fermi sheets at 295 K, for the sum over their triangles, in our DFT code (4 atoms): 48 s on 16 vCPUs (AMD EPYC)."]}